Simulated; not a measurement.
{"property": "adsorption energy", "adsorbate": "BCl3", "adsorbate_name": "boron trichloride", "adsorbate_formula": "BCl3", "surface": "bare θ-TaN(0001), ending in Ta", "series": ["Adsorption of chlorinating gases on bare θ-TaN(0001), ending in Ta, changing the gas", "Adsorption of BCl3 on the bare close-packed faces of TiN, TaN and WC, changing the compound"], "definition": "The energy of the slab with one adsorbate, less those of the relaxed clean slab and the free adsorbate, so that a negative one means binding. It has no zero-point, thermal or spin–orbit term.", "method": "Plane-wave PAW DFT, with a dipole correction and Gaussian smearing of 0.2 eV, extrapolated to none. r²SCAN+rVV10 relaxed the slabs at a cutoff of 570 eV with a shifted 2×2 mesh, and their energies are single points with a shifted 3×3 mesh. rev-vdW-DF2 and vdW-DF2 each relaxed the lowest structure and its references again, with no search of its own (so a looser form may be lower in it) and with the slab scaled to its own lattice, at 510 eV (570 for vdW-DF2). The free adsorbate is in a box, at Γ with 0.01 eV of smearing. The DFT code's cutoffs are the middle of a smooth edge, and its single points have its search for lower electronic states. The slab's runs have no spin.", "slab": "The slab was cut from the bulk crystal, with 7 atomic layers, and Ta outermost on both sides. The lowest 3 are held at the bulk's places. Its cell has 48 Ta and 36 N, and one adsorbate on one side, which is 1.12 per nm².", "search": "The learned potential PET-MAD with D3 and another learned potential proposed poses from 208 starts and 48 further moves. DFT took a few steps in 12 trials, and went on to relax 5. The search was for the whole molecule, and didn't look for its reactions, whose products may lie much lower. Starts were put in contact, so a barrier may lie between the gas and a structure here.", "known_errors": "Against 5 measured energies of small molecules on RuO₂, IrO₂ and TiN, r²SCAN+rVV10 failed our check. It missed them by 0.47 eV on average (41% of their mean), mostly binding too strongly. The other methods' errors in the energies were 31% in rev-vdW-DF2, 17% in vdW-DF2 and 36% in RPBE. None of those adsorbates had B or Cl. Against the RPA on its own structures, on Cu, Ru, Mo and TiN, r²SCAN+rVV10 bound molecules more strongly by 0.42 eV on average (44%, in 38 cases), and atoms and radicals by 0.45 eV (12%, in 17). rev-vdW-DF2 did so by 21% and 13%. In 70 random cases, two searches that were at least as thorough as this one differed by over 0.05 eV in five (by up to 1.2 eV, or about 50%), and in a sixth only one of them found a minimum with the molecule whole. So a lower structure is missed in a few per cent or more. In 25 cases, 1.3 to 2 times the area moved the energy by 0.02 eV on average (1%), and 0.19 at most. On ten metallic faces two more held layers moved CO's and O's energies by 0.06 eV on average (2%), and by 0.13 at most.", "notes": ["θ-TaN has the structure of WC, and isn't the usual hexagonal phase, ε. Barrier films are mostly cubic or amorphous.", "The energies here count from a higher, metastable form."], "adsorption_energy_eV": {"r²SCAN+rVV10": -2.84, "rev-vdW-DF2": -2.5, "vdW-DF2": -1.62}, "agreement": "The 3 functionals agree on the sign. They span 1.22 eV, or 43% of r²SCAN+rVV10's value.", "lower_product_from_another_start": {"about": "So in r²SCAN+rVV10 the whole adsorbate is at best metastable. The barrier to this wasn't calculated and may be high, and other products may lie lower.", "binding": "It is split into BCl2 (bonded to the surface's Ta) and Cl (bonded to the surface's Ta). Within the adsorbate 1 B–Cl bond opened.", "energy_from_the_same_zero_eV": {"r²SCAN+rVV10": -4.6, "rev-vdW-DF2": null, "vdW-DF2": null}, "why_null": {"rev-vdW-DF2": "It didn't keep this form in that functional. It is split into BCl (bonded to the surface's Ta) and 2 × Cl (bonded to the surface's Ta). Within the adsorbate 2 B–Cl bonds opened.", "vdW-DF2": "It didn't keep this form in that functional. It is split into BCl (bonded to the surface's Ta) and 2 × Cl (bonded to the surface's Ta). Within the adsorbate 2 B–Cl bonds opened."}}, "log10_of_the_desorption_rate_per_s": {"about": "Only an estimate, which takes the binding energy for the barrier. Its prefactor of 1e16 per second is assumed, and could be off by two or three powers of ten. Each 0.1 eV of error in the energy is about another, and r²SCAN+rVV10 mostly binds too strongly, so the true rate is probably higher, and may lie outside the range. A reaction may come first.", "150 °C": {"r²SCAN+rVV10": -18, "range_over_the_functionals": [-18, -3]}, "300 °C": {"r²SCAN+rVV10": -9, "range_over_the_functionals": [-9, 2]}}, "in_r²SCAN+rVV10": {"geometry": {"about": "A bond here is a distance within 0.4 Å of the sum of two covalent radii, or 0.3 Å with H.", "binding": "3 of its Cl are each bonded to 1 Ta of the surface; its B is bonded to 3 Ta of the surface.", "bonds_to_the_surface": {"adsorbate Cl (which had bonds to 1 B) to surface Ta (which had 3 N among its neighbours)": {"ang": [2.54, 2.55, 2.55], "bond_index_ICOBI": [0.4, 0.39, 0.39]}, "adsorbate B (which had bonds to 3 Cl) to surface Ta (which had 3 N among its neighbours)": {"ang": [2.54, 2.54, 2.55], "bond_index_ICOBI": [0.32, 0.32, 0.32]}}, "height_of_its_lowest_B_over_the_outermost_Ta_ang": 1.91, "its_most_changed_bonds_free_and_adsorbed_ang": {"B–Cl": [[1.739, 1.894], [1.739, 1.89], [1.739, 1.89]]}, "angles_free_and_adsorbed_deg": {"at its bonded B": [[120.0, 120.0, 120.0], [107.2, 107.2, 107.5]]}, "largest_move_in_the_slab_but_for_H_ang": {"Ta": 0.09}, "shortest_distance_to_its_periodic_images_ang": 7.66}, "parts_of_the_energy_eV": {"straining_the_slab": 0.22, "straining_the_adsorbate": 2.11, "joining_the_two_in_those_shapes": -5.17}, "rVV10's_term_within_the_whole_eV": -0.51, "bader_charges_e": {"net_on_the_adsorbate's_atoms": -1.12, "at_its_closest_bonds_before_and_after": {"adsorbate Cl (which had bonds to 1 B)": [-0.71, -0.68], "adsorbate B (which had bonds to 3 Cl)": [2.12, 0.93], "surface Ta (which had 3 N among its neighbours)": [0.79, 1.07]}}, "dipole_of_the_free_adsorbate_debye": 0.0, "work_function_clean_and_covered_eV": [5.23, 4.59], "d_band_centre_of_the_clean_site_from_the_fermi_level_eV": {"Ta": 1.42}, "vibrations": {"about": "Harmonic and unscaled. The slab is fixed but for atoms bonded to the adsorbate (unless 6.5 or more times as heavy as their partner), so some modes are partly the slab's. The zero-point change is with all of it fixed. The adsorbed list has only modes with over 12% of their kinetic energy on the adsorbate. Modes against the surface are rough, and those under 100 cm⁻¹ aren't listed.", "free_per_cm": [956, 953, 471, 455, 254, 254], "adsorbed_per_cm": [566, 556, 495, 325, 240, 212, 211, 204, 203, 166, 166, 137], "change_of_zero_point_energy_on_adsorption_eV": -0.01}, "other_relaxed_structures": [{"binding": "3 of its Cl are each bonded to 1 Ta of the surface; its B is bonded to 3 Ta of the surface.", "closest_bonds": ["adsorbate Cl (which had bonds to 1 B) to surface Ta (which had 3 N among its neighbours), 2.55 Å", "adsorbate Cl (which had bonds to 1 B) to surface Ta (which had 3 N among its neighbours), 2.55 Å"], "energy_from_the_same_zero_eV": -2.79}], "structure": {"about": "In Å, from the slab's nearest atom, with z along the outward normal.", "cell_ang": [[10.15, 0.0, 0.0], [-5.075, 8.79, 0.0], [0.0, 0.0, 30.0]], "adsorbate": ["B 0.87 1.51 1.85", "Cl 2.63 1.51 2.55", "Cl -0.01 3.03 2.55", "Cl -0.01 -0.02 2.54"], "nearest_atoms_of_the_slab": ["Ta 0.00 0.00 0.00", "Ta 2.62 1.51 0.00", "Ta 0.00 3.02 0.00", "N 0.87 1.51 -1.47", "Ta 0.03 -2.91 -0.08", "Ta -2.53 -1.43 -0.08", "Ta 5.12 2.99 -0.08", "Ta -2.53 4.46 -0.08", "Ta 0.02 5.93 -0.08", "Ta 5.13 0.03 -0.08"]}}, "as_the_other_functionals_relaxed_it": {"rev-vdW-DF2": {"lattice_longer_by_percent": 0.3, "bond_from_its_Cl_to_Ta_ang": 2.55}, "vdW-DF2": {"lattice_longer_by_percent": 2.7, "bond_from_its_Cl_to_Ta_ang": 2.63}}, "orbital_levels_from_the_vacuum_eV": {"about": "An empty level within 1.2 eV of the vacuum is left out.", "r²SCAN+rVV10": {"free_adsorbate": {"highest_filled": -8.0, "lowest_empty": -2.4}}}, "runs_below": "They are those on the slab with its adsorbate, and any that ran out of memory. The references' had like inputs, and are left out with their warnings. The first steps were stopped after six on purpose, which the DFT code can call a failure.", "run_times": ["relaxations with a learned potential, and not DFT (88 atoms): 20 s on one shared H100.", "search for poses with the learned potential PET-MAD-S 1.6.0 and D3 (88 atoms): 637 s on 16 vCPUs (AMD EPYC).", "r²SCAN+rVV10 first steps from several poses in the DFT code, 4 runs (88 atoms): 556 to 821 s each on 8 vCPUs (AMD EPYC, Intel Xeon).", "r²SCAN+rVV10 relaxation, 3 runs (88 atoms): 179 to 379 s each on 8 vCPUs (AMD EPYC).", "r²SCAN+rVV10 forces at displaced structures, for vibrations, in the DFT code (88 atoms): 3,554 s on 8 vCPUs (AMD EPYC).", "run in the DFT code that needed more memory, 2 runs: 762 to 1,640 s each on 8 vCPUs (AMD EPYC, Intel Xeon).", "r²SCAN+rVV10 single point (88 atoms): 436 s on 16 vCPUs (AMD EPYC).", "r²SCAN+rVV10 single point, 2 runs (88 atoms): 582 to 667 s each on 8 vCPUs (AMD EPYC).", "rev-vdW-DF2 relaxation, 2 runs (88 atoms): 159 to 420 s each on 8 vCPUs (AMD EPYC).", "rev-vdW-DF2 single point, 2 runs (88 atoms): 117 to 134 s each on 8 vCPUs (AMD EPYC).", "vdW-DF2 relaxation, 2 runs (88 atoms): 153 to 700 s each on 8 vCPUs (AMD EPYC, Intel Xeon).", "vdW-DF2 single point, 2 runs (88 atoms): 146 to 300 s each on 8 vCPUs (AMD EPYC, Intel Xeon)."]}